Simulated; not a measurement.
{"formula": "KF", "space_group": "Fm-3m", "property": "an insulator's band gap by Slater's half-occupation idea, a semilocal stand-in for GW", "method": {"name": "the DFT-1/2 method, starting from the crystal as relaxed in r²SCAN", "program": "VASP 6.6.1; Quantum ESPRESSO 7.5 for the free atoms' tabulated potentials", "run_in": "PBEsol-1/2", "in_general": "Ferreira, Marques and Teles's method (2008) adds to PBEsol the change in an atom's potential on losing half an electron, cut off to give the widest gap. It is self-consistent, without spin–orbit coupling. Against Tran and Blaha's measured gaps (2017), ours average 0.3 eV too wide for 32 semiconductors (at worst 1.0), and too narrow for five wide-gap oxides (0.5), seven wide-gap halides (1.0), and copper(I) oxide and halides (0.9). Quantum ESPRESSO's atomic code gives that change in the potential, and VASP the levels. Our own scripts trim the change, add it to the PAW data, choose the shells and radii, and find the band edges.", "caveats": ["Its base functional and its rule for d shells were kept here partly because the alternatives overshot measured gaps further, and this crystal may have been among those compared."]}, "structure": {"cell": {"a": 5.318}, "sites": [["K", "4a", 0, 0, 0], ["F", "4b", 0.5, 0.5, 0.5]], "relaxed_in": "r²SCAN", "starting_structure": "a measured one from the Crystallography Open Database"}, "values": {"band_gap_in_PBEsol-1/2_in_eV": 9.84, "excess_of_the_least_direct_gap_over_the_band_gap_in_PBEsol-1/2_in_eV": 0.07}, "notes_on_the_results": {"notes": ["Band gap in PBEsol-1/2, by VASP, on the structure that r²SCAN gave: 9.84 eV, indirect, from X to Γ. The least direct gap is 9.91 eV, at Γ.", "In plain PBEsol, the valence top's projection on the atoms' orbitals is 98% F p. Half an electron was taken from F 2p.", "The radius was scanned on a coarser k-mesh, where plain PBEsol gives a gap of 6.11 eV. With F 2p's potential cut off at 1.37, 1.61 and 1.88 Å, the gap is 9.72, 9.83 and 9.45 eV, so 1.54 Å was taken, at the peak of a curve through those.", "With the correction, the projection is 94% F p at the valence top, and 93% K s at the conduction bottom.", "Band gap in r²SCAN itself, by our DFT code in the ground state: 6.91 eV, direct, at Γ."]}, "run_times": {"this_calculation": ["VASP, PBEsol-1/2 ground state and band-edge search, with the coarser runs that choose the correction (2 atoms, 6×6×6 k-mesh): 20 s on 16 vCPUs (AMD EPYC)."]}}